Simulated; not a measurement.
{"formula": "Ba4Sr2Ca5", "space_group": "Pbam", "property": "magnetic ground state among collinear orders", "method": {"name": "r²SCAN", "program": "dft", "known_error": "On metals with no moment on V to Ni or in an f shell in our tests, it told rightly whether a magnet has a net moment or is an antiferromagnet in 4 of 7, gave moments to 7 of 18 that have no magnetic order, and made weak magnets' moments several times too large. Its competing phases and elements may have used any of our builds. Put on one zero, their energies agreed within 0.13 meV per atom in nine of ten, but about one magnetic run in fifty ended in another state."}, "notes": ["The moments are spins alone, and a site's is that within a sphere whose radius is about 0.4 of its atom's shortest bond.", "A label such as Ba1 counts that element's sites, in the structure's order."], "caution": "Some of these results are doubtful; see the notes after them.", "values": {"magnetic_order": "antiferromagnetic", "kind_of_order_is_decided_in_this_method": false, "net_moment_μB_per_formula_unit": 0.0}, "structure": {"cell": {"a": 10.817, "b": 25.804, "c": 4.261}, "sites": [["Ba", "4g", 0.0664, 0.1499, 0], ["Ba", "4g", 0.2066, 0.4276, 0], ["Sr", "4g", 0.0561, 0.6891, 0], ["Ca", "2b", 0, 0, 0.5], ["Ca", "4h", 0.1394, 0.5613, 0.5], ["Ca", "4h", 0.244, 0.285, 0.5]], "relaxed_in": "r²SCAN", "starting_structure": "a calculated one from the Alexandria database"}, "ground_state": {"method": "r²SCAN", "program": "dft", "energy_above_hull_meV_per_atom": 30}, "notes_on_the_results": {"notes": ["By their coarse meshes of k-points, the list's energies can be several meV off.", "The magnetic order is undecided, since the lowest states are too close to rank with confidence. One of them has a net moment of 0.3 μB per formula unit, and the values are for another. Spins are parallel out to 7.22 Å, and opposed in all of the Ba2–Ba2 pairs at 7.37 Å and in half at 8.52 Å. Only some starts reach its moments, and DFT often gives such a metal moments that the real one lacks, so this one's may not be real.", "This is the lowest state found from nine collinear starts. The list's distances and energies, per magnetic atom, are from rougher runs with fewer k-points, on the structure relaxed from parallel spins. With the two compared states relaxed and with the full k-points, this state lies 2.2 meV per magnetic atom below the state whose large Ca spins are parallel. The list leaves out the state without moments, which lies at +173. The atoms that count as magnetic here are half of the Ba.", "In its magnetic order, a distortion shifts atoms by up to 0.07 Å, which is averaged out in the structure that is given."]}}